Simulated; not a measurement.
{"material": "amorphous SiO₂/largely crystalline HfO₂ with an oxide layer of 75% Pr and 25% Ba", "family": "dipole layers between amorphous silica and largely crystalline hafnia", "design": {"dopant": "Ba", "codopant": "Pr", "share": 75}, "added_cations_1e14_per_cm2": {"Ba": 1.81, "Pr": 5.44}, "method": "Learned potentials made this structure. NEP89 quenched the two films, and PET-MAD relaxed them, and then, with every mass set to 25 u, melted the middle of the stack at 5000 K, held it at 3200 K for 4.5 ps, cooled it to 1400 K in 9 ps and then to 100 K, and relaxed it. r²SCAN in our DFT code at 500 eV (PAW, Γ point, dipole correction) then relaxed it for up to 12 steps, towards 0.12 eV/Å. Atoms tagged 0 stayed where the potentials put them, and those tagged 2 moved as one body. The undoped stacks' and crystalline oxides' values were calculated beforehand in our DFT code, with the same PAW files. A threshold shift is the vacuum step of a blank, which is the same stack with a layer of HfO₂, less this stack's. The learned potential is poor for open 4f shells, so it melted La in place of Pr, and only the DFT relaxation tells the two apart. There Pr is trivalent, with its 4f electrons held in the core, so their levels are left out of the gap.", "check_against_measurements": "This method missed its check: for six elements, differences between mean shifts were 0.32 V off, where 0.25 was allowed and predicting no change gives 0.44. That supports a large change's direction, and not its size. The other quantities are unchecked. No measured shift was compared for Ba. No measured shift was compared for Pr.", "limits": "There is no silicon channel, gate metal or fixed charge, and the layer was put at the interface by hand. The potentials have no explicit long-range electrostatics. PET-MAD's energies favour large dipoles more than r²SCAN's do, so it probably exaggerates differences between layers. The slab's free faces can set its gap. The melt's height is fixed by an assumed volume for each oxide, which the added thickness mostly repeats.", "note": "This is one small glass. Its step scatters from glass to glass by 0.6 to 1.2 V, depending on the layer, so only the mean of many is a prediction. A state's shares are as our DFT code divides it among the atoms, and another division would give other shares.", "caution": "Some of these results are doubtful; see the notes after them.", "zero_of_the_shifts": "The blank only adds HfO₂ to HfO₂, which should shift nothing, yet its vacuum step lies 0.26 ± 0.05 V from that of the stack with no layer, for an unknown cause. So the zero of these shifts is unsure by about that much, and those from the blank were mostly more negative than the measured ones.", "threshold_shift_of_all_cells_V": {"mean": -0.905, "standard_error": 0.081, "cells": 128, "mean_from_the_stack_with_no_layer": -0.641}, "r2SCAN": {"vacuum_step_hafnia_less_silica_eV": -0.116, "slab_gap_eV": 3.981, "highest_filled_state_shares": {"O": 0.96, "Si": 0.0, "Hf": 0.04, "Ba": 0.0, "Pr": 0.0}, "lowest_empty_state_shares": {"O": 0.66, "Si": 0.1, "Hf": 0.08, "Ba": 0.04, "Pr": 0.12}, "threshold_shift_V": -0.882, "largest_force_left_eV_per_angstrom": 0.202, "dopants": {"Ba": {"effective_coordination_number": 4.2, "oxygen_bond_angstrom": 2.701, "share_of_its_oxygens_on_Si": 0.25, "share_of_its_oxygens_on_Hf": 0.75}, "Pr": {"effective_coordination_number": 5.22, "oxygen_bond_angstrom": 2.392, "share_of_its_oxygens_on_Si": 0.34, "share_of_its_oxygens_on_Hf": 0.69}}, "Si_O_Si_bridges": 43, "oxygens_on_one_Si": 10, "O_O_bonds": 0}, "structure_from_the_learned_potentials": {"cell_angstrom": [10.5, 10.5, 30.0], "elements": "O O Si Si Si Si O Si O O O Si O O O O O O O O Si Si Si Si O O O O O O O Si O O O O O O Si O Si O O O Si Si Si Si O O Si Si Si O O O Si O O O O O O Si Si Si O O O O O O Hf O O O Hf O Hf O O Hf Hf O Hf O O O O Hf O Hf Hf O O O O O O O O O O O O O O O O Hf O O Hf Hf O Hf O O O O Hf Hf Hf O Hf Hf Hf Hf O O O O O O Hf O O O O Hf Hf O O Hf Ba O O O O Pr O Pr O Pr Pr Pr O O O Ba Pr O O", "tags": "0100001111100111010100100100001000100110110110111110111110110001001100001121112222212221222111221122212121111112122221121212122112112221121121211111111111111111111", "positions_angstrom": [[1.488, 1.186, 7.157], [3.586, 1.198, 10.402], [5.208, 3.607, 6.501], [2.001, 6.512, 8.722], [0.108, 1.765, 7.852], [2.524, 10.424, 6.931], [10.378, 6.275, 11.013], [8.391, 1.716, 12.958], [3.35, 1.857, 12.946], [3.279, 9.774, 12.285], [7.198, 2.816, 12.642], [10.142, 4.735, 8.152], [2.964, 9.984, 8.45], [10.153, 8.758, 10.202], [4.807, 9.409, 10.234], [7.744, 0.291, 13.342], [0.076, 7.246, 5.358], [1.263, 0.771, 11.686], [6.92, 10.474, 6.37], [5.755, 9.229, 12.793], [5.449, 0.636, 6.704], [6.545, 5.991, 6.643], [4.484, 5.699, 11.816], [3.738, 6.014, 6.366], [5.057, 3.62, 8.118], [6.629, 3.883, 10.226], [7.717, 6.801, 5.887], [5.443, 2.107, 6.024], [2.614, 6.814, 5.534], [1.752, 9.341, 6.0], [2.018, 7.288, 10.151], [5.653, 4.68, 9.181], [9.348, 0.839, 7.342], [1.266, 7.563, 7.726], [4.376, 7.309, 11.91], [9.539, 5.99, 7.331], [3.376, 6.123, 7.951], [3.373, 4.994, 12.703], [8.934, 5.792, 10.494], [9.103, 8.836, 6.473], [4.546, 8.906, 11.748], [0.22, 1.691, 9.445], [10.342, 3.314, 7.371], [9.274, 1.534, 11.624], [6.991, 4.15, 11.773], [9.23, 7.217, 6.287], [2.885, 0.821, 11.856], [7.37, 9.374, 12.651], [4.566, 5.32, 10.226], [9.108, 4.617, 9.401], [0.253, 1.898, 11.047], [4.172, 0.146, 9.329], [0.605, 4.548, 15.825], [8.322, 5.091, 11.839], [8.153, 7.118, 9.991], [0.98, 7.943, 12.544], [0.67, 7.741, 11.011], [7.96, 9.428, 8.567], [0.676, 3.362, 11.482], [7.732, 9.483, 11.084], [6.523, 4.466, 6.075], [3.907, 4.44, 5.938], [3.986, 0.092, 6.184], [8.522, 8.723, 9.916], [1.427, 7.761, 6.109], [8.323, 10.082, 7.14], [5.877, 5.087, 12.509], [10.229, 3.511, 16.766], [5.176, 6.732, 6.176], [1.083, 5.178, 8.762], [6.45, 5.825, 8.294], [5.37, 0.556, 8.323], [5.828, 5.34, 17.563], [4.126, 0.954, 15.87], [7.52, 4.294, 22.82], [2.308, 0.328, 20.955], [5.775, 9.196, 19.602], [9.092, 5.69, 21.051], [7.52, 8.075, 24.199], [0.525, 6.828, 22.618], [4.02, 4.3, 22.83], [5.771, 5.411, 23.103], [4.018, 8.078, 24.205], [9.515, 6.227, 18.583], [5.77, 0.167, 23.112], [0.52, 4.299, 22.829], [9.27, 1.529, 24.592], [4.73, 3.579, 17.051], [2.269, 1.534, 24.599], [4.02, 2.83, 24.223], [5.77, 1.531, 24.589], [0.479, 6.179, 20.368], [7.417, 6.793, 20.325], [2.452, 2.931, 20.479], [2.27, 9.226, 24.636], [2.27, 3.979, 24.642], [4.046, 5.454, 18.708], [0.492, 4.276, 19.525], [9.266, 3.974, 24.641], [0.523, 9.553, 22.819], [4.012, 1.581, 22.636], [8.936, 2.964, 20.193], [2.269, 6.784, 24.583], [1.111, 7.662, 19.297], [7.519, 1.576, 22.634], [7.8, 8.691, 19.828], [5.742, 7.767, 21.056], [5.875, 5.261, 21.034], [7.753, 4.695, 16.567], [0.425, 2.169, 20.609], [10.074, 5.079, 14.667], [4.008, 6.829, 22.619], [7.066, 3.519, 20.739], [0.522, 8.076, 24.204], [5.772, 9.222, 24.631], [2.27, 0.172, 23.117], [7.52, 9.549, 22.813], [9.47, 7.641, 15.817], [6.146, 10.288, 17.891], [4.018, 9.554, 22.819], [5.318, 1.546, 17.252], [0.52, 2.829, 24.224], [3.923, 1.569, 20.556], [9.271, 6.779, 24.571], [0.252, 7.522, 17.335], [9.27, 5.41, 23.103], [2.27, 5.416, 23.108], [4.16, 6.668, 20.332], [5.501, 0.142, 20.916], [5.773, 3.976, 24.642], [5.631, 2.585, 19.911], [5.734, 6.403, 15.909], [5.768, 6.782, 24.57], [0.522, 1.581, 22.637], [7.52, 2.827, 24.22], [0.594, 1.446, 18.834], [9.62, 0.514, 20.99], [9.269, 9.22, 24.629], [1.843, 8.532, 16.485], [9.208, 4.208, 18.483], [9.272, 0.166, 23.112], [10.216, 9.437, 17.831], [7.518, 6.823, 22.615], [8.204, 2.86, 15.905], [4.308, 8.685, 15.976], [2.373, 5.781, 20.966], [6.41, 2.248, 15.5], [8.1, 2.213, 17.719], [9.221, 2.148, 14.261], [1.102, 5.025, 12.834], [3.677, 1.266, 18.552], [7.958, 6.419, 14.83], [3.89, 8.434, 19.311], [2.554, 3.739, 18.294], [8.765, 0.209, 18.926], [1.886, 9.92, 18.753], [8.175, 8.219, 13.379], [6.146, 7.02, 18.676], [1.183, 5.64, 16.872], [0.139, 9.456, 14.411], [4.183, 3.052, 14.572], [7.314, 4.731, 19.122], [1.888, 3.873, 15.082]]}, "structure_after_r2SCAN": {"cell_angstrom": [10.5, 10.5, 30.0], "elements": "O O Si Si Si Si O Si O O O Si O O O O O O O O Si Si Si Si O O O O O O O Si O O O O O O Si O Si O O O Si Si Si Si O O Si Si Si O O O Si O O O O O O Si Si Si O O O O O O Hf O O O Hf O Hf O O Hf Hf O Hf O O O O Hf O Hf Hf O O O O O O O O O O O O O O O O Hf O O Hf Hf O Hf O O O O Hf Hf Hf O Hf Hf Hf Hf O O O O O O Hf O O O O Hf Hf O O Hf Ba O O O O Pr O Pr O Pr Pr Pr O O O Ba Pr O O", "tags": "0100001111100111010100100100001000100110110110111110111110110001001100001121112222212221222111221122212121111112122221121212122112112221121121211111111111111111111", "positions_angstrom": [[1.488, 1.186, 7.157], [3.658, 1.254, 10.377], [5.208, 3.607, 6.501], [2.001, 6.512, 8.722], [0.108, 1.765, 7.852], [2.524, 10.424, 6.931], [10.347, 6.299, 11.014], [8.458, 1.809, 13.004], [3.482, 2.029, 12.935], [3.369, 9.898, 12.327], [7.21, 2.736, 12.493], [10.142, 4.735, 8.152], [2.964, 9.984, 8.45], [10.173, 8.778, 10.21], [4.802, 9.425, 10.234], [7.924, 0.335, 13.429], [0.076, 7.246, 5.358], [1.391, 0.898, 11.7], [6.92, 10.474, 6.37], [5.853, 9.417, 12.762], [5.449, 0.636, 6.704], [6.545, 5.991, 6.643], [4.484, 5.778, 11.787], [3.738, 6.014, 6.366], [5.057, 3.62, 8.118], [6.614, 3.872, 10.2], [7.717, 6.801, 5.887], [5.443, 2.107, 6.024], [2.614, 6.814, 5.534], [1.752, 9.341, 6.0], [2.021, 7.286, 10.143], [5.653, 4.68, 9.181], [9.348, 0.839, 7.342], [1.266, 7.563, 7.726], [4.543, 7.389, 11.925], [9.539, 5.99, 7.331], [3.376, 6.123, 7.951], [3.295, 5.204, 12.666], [8.893, 5.83, 10.498], [9.103, 8.836, 6.473], [4.626, 8.998, 11.783], [0.229, 1.719, 9.453], [10.342, 3.314, 7.371], [9.419, 1.559, 11.73], [6.954, 4.124, 11.758], [9.23, 7.217, 6.287], [3.02, 0.968, 11.876], [7.472, 9.502, 12.6], [4.574, 5.374, 10.204], [9.095, 4.662, 9.394], [0.333, 1.987, 11.059], [4.172, 0.146, 9.329], [0.612, 4.974, 15.884], [8.243, 5.12, 11.809], [8.133, 7.183, 10.023], [1.05, 7.89, 12.527], [0.675, 7.74, 11.001], [7.96, 9.428, 8.567], [0.719, 3.467, 11.452], [7.792, 9.692, 11.026], [6.523, 4.466, 6.075], [3.907, 4.44, 5.938], [3.986, 0.092, 6.184], [8.534, 8.78, 9.936], [1.427, 7.761, 6.109], [8.323, 10.082, 7.14], [5.767, 4.969, 12.495], [10.263, 3.966, 16.876], [5.176, 6.732, 6.176], [1.083, 5.178, 8.762], [6.45, 5.825, 8.294], [5.37, 0.556, 8.323], [5.994, 5.999, 17.642], [4.509, 1.568, 15.812], [7.705, 5.136, 22.807], [2.507, 1.124, 20.937], [5.931, 10.0, 19.672], [9.273, 6.433, 21.032], [7.706, 8.917, 24.186], [0.71, 7.671, 22.604], [4.205, 5.142, 22.816], [5.956, 6.253, 23.09], [4.204, 8.92, 24.192], [9.628, 7.16, 18.643], [5.956, 1.009, 23.098], [0.705, 5.141, 22.816], [9.455, 2.371, 24.579], [4.881, 4.26, 17.064], [2.454, 2.376, 24.586], [4.205, 3.672, 24.21], [5.956, 2.373, 24.576], [0.697, 6.991, 20.407], [7.611, 7.598, 20.312], [2.629, 3.721, 20.445], [2.456, 10.068, 24.623], [2.455, 4.821, 24.629], [4.178, 6.196, 18.687], [0.686, 5.116, 19.528], [9.452, 4.817, 24.628], [0.708, 10.395, 22.806], [4.198, 2.423, 22.623], [9.084, 3.701, 19.955], [2.454, 7.626, 24.57], [1.38, 8.385, 19.256], [7.704, 2.419, 22.621], [7.968, 9.508, 19.801], [5.928, 8.556, 21.064], [6.065, 6.059, 21.025], [7.984, 5.293, 16.74], [0.59, 2.953, 20.556], [10.026, 5.369, 14.707], [4.193, 7.671, 22.606], [7.298, 4.313, 20.757], [0.707, 8.918, 24.191], [5.957, 10.064, 24.618], [2.455, 1.014, 23.104], [7.705, 10.391, 22.8], [9.755, 8.34, 15.739], [6.18, 10.893, 17.877], [4.204, 10.396, 22.806], [5.588, 2.266, 17.254], [0.705, 3.672, 24.211], [4.107, 2.38, 20.544], [9.456, 7.621, 24.558], [0.472, 8.296, 17.323], [9.455, 6.252, 23.09], [2.455, 6.258, 23.095], [4.365, 7.436, 20.314], [5.697, 0.992, 20.923], [5.958, 4.818, 24.629], [5.827, 3.43, 19.95], [6.012, 7.071, 15.999], [5.954, 7.624, 24.557], [0.707, 2.423, 22.624], [7.705, 3.67, 24.207], [0.811, 2.182, 18.817], [9.785, 1.349, 20.965], [9.454, 10.062, 24.616], [2.071, 9.176, 16.463], [9.411, 5.178, 18.456], [9.457, 1.008, 23.099], [10.441, 10.154, 17.854], [7.704, 7.665, 22.602], [8.306, 3.463, 15.84], [4.642, 9.337, 16.244], [2.571, 6.586, 20.979], [6.507, 3.323, 15.198], [7.757, 2.482, 17.41], [9.208, 2.447, 14.27], [1.045, 5.157, 12.856], [3.897, 2.035, 18.529], [8.171, 6.984, 15.019], [4.059, 9.218, 19.321], [2.725, 4.451, 18.258], [8.955, 0.957, 18.888], [2.093, 10.664, 18.796], [8.259, 8.234, 13.121], [6.252, 7.739, 18.723], [1.067, 6.162, 16.893], [0.584, 9.826, 14.161], [4.27, 3.487, 14.49], [7.513, 5.545, 19.15], [1.916, 4.329, 15.155]]}, "notes_on_the_results": {"known_limit": "Where our DFT code holds a lanthanide's 4f shell in the core, it uses pslibrary's PAW files with an added f projector. That projector was set by agreement with VASP, so a repeat in VASP isn't wholly independent. "}, "run_times": ["melt and quench of 2 cells with the learned potential PET-MAD, 64 runs (163 atoms): 4,009 to 5,451 s each on 4 vCPUs (AMD EPYC).", "r²SCAN relaxation in our DFT code, 128 runs (163 atoms): 138 to 1,197 s each on 16 vCPUs (AMD EPYC, Intel Xeon).", "HSE06 single point in our DFT code, 4 runs (163 atoms): 580 to 788 s each on 16 vCPUs (AMD EPYC)."]}